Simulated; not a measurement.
{"formula": "Ca8In2SiN4", "space_group": "Ibam", "property": "electric field gradients and quadrupole couplings", "method": {"name": "r²SCAN", "program": "dft", "known_error": "In our tests on 74 crystals, 83 quadrupole couplings of various elements lay typically 10% from the measured ones, and within 25% four times in five, though small ones can be far off."}, "notes": ["The gradients are for atoms at rest. Vzz is the tensor's principal value of largest size. A coupling is the size of eQVzz/h, for the isotope's tabulated quadrupole moment Q (Stone, IAEA, INDC(NDS)-0833, 2021). A site's number counts its element's sites in the structure's order.", "Spin–orbit coupling is left out, which can move the gradients at and beside In. In our tests it moved some heavy elements' by next to nothing, and Bi's in Bi₂Se₃ by over half."], "caution": "Some of these results are doubtful; see the notes after them.", "structure": {"cell": {"a": 9.662, "b": 12.889, "c": 10.876}, "sites": [["Ca", "8f", 0.3051, 0, 0.25], ["Ca", "8g", 0, 0.2275, 0.25], ["Ca", "8j", 0.1073, 0.0759, 0], ["Ca", "8j", 0.2167, 0.8316, 0], ["In", "8j", 0.0493, 0.6143, 0], ["Si", "4a", 0, 0, 0.25], ["N", "16k", 0.1017, 0.0765, 0.3482]], "relaxed_in": "r²SCAN", "starting_structure": "a calculated one from the Open Quantum Materials Database"}, "values": {"sites": {"Ca1": {"Vzz_1e21_V_per_m2": -2.08, "asymmetry": 0.89, "isotope": "43Ca", "quadrupole_coupling_size_MHz": 2.05, "highest_NQR_line_MHz": 0.403}, "Ca2": {"Vzz_1e21_V_per_m2": 5.77, "asymmetry": 0.44, "isotope": "43Ca", "quadrupole_coupling_size_MHz": 5.7, "highest_NQR_line_MHz": 1.2}, "Ca3": {"Vzz_1e21_V_per_m2": -1.18, "asymmetry": 0.95, "isotope": "43Ca", "quadrupole_coupling_size_MHz": 1.17, "highest_NQR_line_MHz": 0.226}, "Ca4": {"Vzz_1e21_V_per_m2": 3.52, "asymmetry": 0.62, "isotope": "43Ca", "quadrupole_coupling_size_MHz": 3.47, "highest_NQR_line_MHz": 0.714}, "In": {"Vzz_1e21_V_per_m2": 7.99, "asymmetry": 0.1, "Vzz_axis": "along its bonds to Ca and In", "isotope": "115In", "quadrupole_coupling_size_MHz": 149, "highest_NQR_line_MHz": 24.8}, "Si": {"Vzz_1e21_V_per_m2": -0.67, "asymmetry": 0.12}, "N": {"Vzz_1e21_V_per_m2": 0.5, "asymmetry": 0.5, "isotope": "14N", "quadrupole_coupling_size_MHz": 0.246, "highest_NQR_line_MHz": 0.215}}}, "ground_state": {"method": "r²SCAN", "program": "dft", "energy_above_hull_meV_per_atom": 0, "magnetic_order": "none"}, "notes_on_the_results": {"notes": ["Among the atoms of In, Vzz lies along 2 different directions.", "By Löwdin's projections, In's p orbital along the axis of Vzz holds 0.82 electrons, and the two across it 1.09 each on average. These counts move charge from anions to cations, so they compare only between sites with like neighbours, and to about 0.03 electron. In our tests such counts followed large changes of a gradient, but not always those of about 10%.", "Where the asymmetry is near 1, Vzz's sign and axis say little.", "The remaining notes are on the crystal's structure and ground state.", "In r²SCAN, a gap as narrow as this crystal's is often half the real one, or less."]}, "run_times": {"this_property": ["r²SCAN single point with electric field gradients (30 atoms, 72 k-points): 25 s on 16 vCPUs (Intel Xeon).", "r²SCAN single point (30 atoms, 72 k-points): 41 s on 16 vCPUs (Intel Xeon).", "Together these used 18 vCPU-minutes."]}}